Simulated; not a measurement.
{"step": "H2* → 2 H*", "face": "C49-TiSi₂(021)", "about": "Part of a network of reactions for the thermal atomic layer deposition of TiSi2 on itself. The slab was cut from the crystal at rev-vdW-DF2's lattice (a = 3.537, b = 13.585, c = 3.572 Å), and is 8.6 Å thick, with its lowest 56% of atoms held and Si outermost. In rev-vdW-DF2 it had the lowest surface energy, by only 0.1%, of 34 endings of 9 low-index faces that aren't polar, each in its smallest cell, at chemical potentials midway between those of the film's equilibria with its two neighbouring solids. In rev-vdW-DF2's tests of this slab with Cl, CO and an adatom, a finer k-mesh than the energies' moved an energy of adsorption by up to 0.010 eV (0.7%), a wider cell (where the site was the same) by 0.01 eV (0.8%), and more held layers by 0.04 eV (3.3%), where the percentages are of those energies' mean size. By rev-vdW-DF2's static energies this ending would take up more Si even at the film's Si-poor limit, so a lone fragment here binds to a face that would probably be partly covered. The solid TiSi2 of a cycle's reactions is the usual form, against which this one's static energy is -0.015 eV an atom in rev-vdW-DF2. The film is taken to be this form of the crystal, though it may grow in another, or be amorphous.", "method": "Plane-wave PAW DFT in our DFT code. rev-vdW-DF2 made the structures and vibrations, from starts that learned potentials proposed, and r²SCAN+rVV10, optB88-vdW and RPBE are single points on those structures. optB88-vdW is close kin to rev-vdW-DF2, so their agreement shows little, and RPBE has no dispersion, so it binds large fragments too weakly. A star marks what is adsorbed. Each fragment is alone in its cell on a clean face, where a film that grows is crowded and rough. Energies are electronic, with no zero-point energy unless they say so. The slab is Ti30Si60, with its lowest 50 atoms held, in a cell of 1.36 nm² by 25 Å, with a dipole correction. Its k-mesh is 2×2 shifted for structures and 3×3 for energies, which are extrapolated from a Gaussian smearing of 0.2 eV. Each energy had a search for lower electronic states. rev-vdW-DF2's also tested for a magnet, and the other methods have spin only where it found one. Wavenumbers are with the slab held still, so by the reduced mass the stretch of a bond to one of its atoms is too low, by up to about half where that atom is much the lighter. Reactants and products are each at their lowest found, and apart, from runs that aren't among those timed here. For a metal complex that any cycle doses, a whole silane, H2, O2, O3 and N2O, that is only among the forms in which it lands from the gas. Free molecules and solids were relaxed in rev-vdW-DF2 too, in cells and meshes of their own, and each method has one cutoff for them and the slab. Atoms count as bonded within 1.22 times the sum of their covalent radii plus 0.1 Å, and hollows of different stacking aren't told apart.", "search": "The learned potential PET-MAD began 18 scans and 40 guesses with the bonds half made, and refined the lowest, which it also tried at 24 other places. Another learned potential climbed from 32 copies of the lowest tops. DFT tried 4 of the lowest paths, and a lower one may exist. Moves between sites and conformers are taken to be faster than the step. One calculator jumped between all these structures, which is the likely cause of any warning on its trajectory's energy.", "known_errors": ["Against 15 barriers of small molecules on Ru, Rh, Ir and NiAl, derived from measurements (three are those of functionals that match molecular beams, one of them RPBE), the mean absolute error was 0.41 eV (46% of the mean size) in rev-vdW-DF2, 0.50 (55%) in r²SCAN+rVV10, 0.35 (39%) in optB88-vdW and 0.16 (18%) in RPBE. On average rev-vdW-DF2 put the 7 from the gas 0.56 eV (77%) too low, the 5 splittings on the surface 0.29 eV (31%) too low and the 3 recombinations 0.28 eV (22%) too high. In rev-vdW-DF2, 29 differences between them of over 0.2 eV (0.87 on average) were 58% off, and 86% had the right sign. So rev-vdW-DF2 missed our pass mark (0.2 eV and 25%, with differences under 50% off and 85% right in sign). RPBE met it. Trends between faces are barely tested. No measured case had a halogen, a precursor or a large ligand, or was on Mo or a silicide.", "A random 162 steps were searched again on PET-MAD alone, about three times as hard and from another seed. In rev-vdW-DF2 its top was over 0.1 eV lower (about 14% of a typical barrier) in 24, and that much higher in 11. Only 10 of the lower ones were converged saddles that lead to the products, and those were at most 0.5 eV lower.", "As a test of the program alone, VASP made r²SCAN+rVV10 single points on the same structures for 1099 steps of smaller fragments without spin. Its barriers differed from our DFT code's by a mean 0.004 eV (0.6% of their mean size), and by at most 0.03."], "outcome": "The top is a saddle that was converged on DFT's forces, with a negative curvature along its mode. DFT relaxations from its two sides gave the structures before and after it. Those could stop at 0.05 eV/Å, so either may be a shelf and no true minimum. It's the highest point of a path of several stages, not all of which DFT followed. The reactants are still whole on both sides of this saddle, so it only changes how they're bound. A further search went on from there towards the products, and its top lies 0.01 eV lower in rev-vdW-DF2.", "top_above_the_reactants_eV": {"rev-vdW-DF2": 0.18, "r²SCAN+rVV10": 0.16, "optB88-vdW": 0.2, "RPBE": 0.27, "range": "0.11 eV, 54% of their mean size (0.04 eV without RPBE)"}, "top_above_the_free_molecule_eV": {"rev-vdW-DF2": 0.13, "r²SCAN+rVV10": 0.12, "optB88-vdW": 0.13, "RPBE": 0.27, "range": "0.15 eV, 92% of their mean size (0.01 eV without RPBE)", "signs": "agree"}, "reaction_energy_eV": {"rev-vdW-DF2": -0.77, "r²SCAN+rVV10": -0.99, "optB88-vdW": -0.72, "RPBE": -0.57, "range": "0.42 eV, 55% of their mean size (0.27 eV without RPBE)", "signs": "agree"}, "rates": {"about": "By transition-state theory, at kT/h over the highest in free energy of the top and the two sides, with no tunnelling, diffusion or count of equivalent paths. Where two fragments meet, a constant is per site, and is to be multiplied by both coverages. The adsorbate's atoms vibrate harmonically on a rigid slab, with imaginary modes and those under 50 cm⁻¹ raised to that, which understates the entropy of what is loosely bound.", "°C": [200, 300, 400], "forward": {"rev-vdW-DF2_zero_point_change_to_the_top_eV": 0.04, "rev-vdW-DF2_prefactor_over_the_top_at_300_°C_per_s": "2.8e+10", "log10_rate_constant_per_s": {"rev-vdW-DF2": [8.2, 8.5, 8.7], "r²SCAN+rVV10": [8.4, 8.7, 8.9], "optB88-vdW": [8.0, 8.4, 8.6], "RPBE": [7.2, 7.7, 8.1], "range": [1.2, 1.0, 0.8], "range_without_RPBE": [0.4, 0.3, 0.3]}}, "backward": {"rev-vdW-DF2_zero_point_change_to_the_top_eV": -0.02, "rev-vdW-DF2_prefactor_over_the_top_at_300_°C_per_s": "5.1e+13", "log10_rate_constant_per_s": {"rev-vdW-DF2": [3.6, 5.5, 6.8], "r²SCAN+rVV10": [1.5, 3.7, 5.3], "optB88-vdW": [4.0, 5.9, 7.1], "RPBE": [4.9, 6.5, 7.7], "range": [3.4, 2.8, 2.4], "range_without_RPBE": [2.5, 2.2, 1.8]}}, "from_the_gas": {"about": "Of an ideal gas that is trapped at every collision, and then either leaves or takes this step, on 15 sites a nm².", "collisions_per_site_and_s_at_10_Pa": [57000.0, 52000.0, 48000.0], "log10_chance_per_collision": {"rev-vdW-DF2": [-2.9, -2.5, -2.2], "r²SCAN+rVV10": [-2.9, -2.5, -2.2], "optB88-vdW": [-3.0, -2.6, -2.2], "RPBE": [-4.5, -3.8, -3.3], "range": [1.6, 1.3, 1.1], "range_without_RPBE": [0.1, 0.1, 0.0]}}}, "in_rev-vdW-DF2": {"apart": {"H2*": "no bond to the slab", "H*": "H to 1 Si"}, "along_the_path": {"before": {"eV_against_the_top_on_the_structures_mesh": -0.16, "parting_H1–H2_Å": 0.75, "bonded": "no bond to the slab"}, "top": {"eV_against_the_top_on_the_structures_mesh": 0.0, "parting_H1–H2_Å": 0.77, "bonded": "no bond to the slab"}, "after": {"eV_against_the_top_on_the_structures_mesh": -0.18, "parting_H1–H2_Å": 0.83, "bonded": "H to 1 Ti (×2)"}}, "at_the_top": {"bonds_to_the_slab_Å": "none, and the nearest contact is 2.59 Å", "own_bonds_Å": {"H1–H2": 0.77}, "bader_charge_e": -0.04, "bader_charges_e": {"H1": -0.03, "H2": -0.01}, "work_function_eV": {"clean": 4.95, "with_it": 4.85}, "largest_move_of_a_slab_atom_Å": 0.11, "wavenumbers_cm-1": "297i 176 283 324 536 4029", "structure_Å": "H1 0.00 0.00 1.72; H2 -0.49 -0.57 1.57"}}, "run_times": ["a search for a fragment's poses with the learned potential PET-MAD (92 atoms): 116 s on 16 vCPUs (Intel Xeon).", "a search for a step's saddles with the learned potential PET-MAD, 2 runs (92 atoms): 735 to 1,986 s each on 16 vCPUs (Intel Xeon).", "rev-vdW-DF2 search for a saddle and its ends in our DFT code, with the learned potential PET-MAD choosing the steps, 3 runs (92 atoms): 428 to 1,121 s each on 16 vCPUs (AMD EPYC, Intel Xeon).", "rev-vdW-DF2 relaxation of a slab in our DFT code (90 atoms): 52 s on 16 vCPUs (Intel Xeon).", "rev-vdW-DF2 single point on a slab in our DFT code, with a search for lower electronic states, 3 runs (90 to 92 atoms): 31 to 283 s each on 16 vCPUs (AMD EPYC, Intel Xeon).", "r²SCAN+rVV10 single point on a slab in our DFT code, with a search for lower electronic states, 2 runs (90 to 92 atoms): 119 to 135 s each on 16 vCPUs (AMD EPYC).", "optB88-vdW single point on a slab in our DFT code, with a search for lower electronic states, 2 runs (90 to 92 atoms): 33 to 39 s each on 16 vCPUs (AMD EPYC).", "RPBE single point on a slab in our DFT code, with a search for lower electronic states, 2 runs (90 to 92 atoms): 44 to 48 s each on 16 vCPUs (AMD EPYC).", "searches for saddles and their ends with a learned potential, and not DFT (92 atoms): 9 s on one shared H100.", "rev-vdW-DF2 force constants of an adsorbate by finite differences in our DFT code (92 atoms): 511 s on 16 vCPUs (Intel Xeon)."]}